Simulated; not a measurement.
{"formula": "Y2AgF7", "space_group": "R-3m", "property": "effective masses", "method": {"name": "r²SCAN without spin–orbit coupling or phonons, as the bare bands' conductivity masses, averaged over each edge's carriers at 300 K", "program": "The DFT code and BoltzTraP2 26.3.1", "known_error": "We have no test on bands as narrow as its holes', whose masses depend strongly on the functional, and whose real carriers often hop as small polarons, while in our tests the electrons' masses of 12 semiconductors were 8% off HSE06's."}, "notes": ["A carrier's mass is the harmonic mean over directions.", "The distance to the next band is the least at one k-point, among the states within 0.1 eV of the edge.", "Spin–orbit coupling splits a degenerate valence top, and can make the holes' density-of-states mass lighter.", "Values are capped at 50 mₑ. A heavier mass is only rough, and the interpolation's noise can make it far too light.", "Coordinates of k are in the reciprocal axes of the conventional cell.", "The remaining notes are on the crystal's structure and ground state.", "r²SCAN puts Cu's and Ag's filled d levels too high, so such a compound's gap is typically 1 to 2 eV too narrow, and can close."], "values": {"electron_mass_mₑ": 0.87, "electron_masses_by_direction_mₑ": {"in the ab plane": 0.67, "along c": 2.2}, "electron_density_of_states_mass_mₑ": 0.92, "effective_density_of_conduction_states_at_300_K_per_cm3": 2.2e+19, "conduction_bottom_at": "Γ", "distance_to_the_next_conduction_band_eV": 2.14, "hole_mass_mₑ": 11, "hole_masses_by_direction_mₑ": {"in the ab plane": 7.6, "along c": "over 50"}, "hole_density_of_states_mass_mₑ": 15, "effective_density_of_valence_states_at_300_K_per_cm3": 1.5e+21, "valence_top_at": "zone-boundary point k = (0, 0, 1.5)", "distance_to_the_next_valence_band_eV": 0.0}, "structure": {"cell": {"a": 3.937, "c": 32.615}, "sites": [["Ag", "3a", 0, 0, 0], ["Y", "6c", 0, 0, 0.4331], ["F", "3b", 0, 0, 0.5], ["F", "6c", 0, 0, 0.0848], ["F", "6c", 0, 0, 0.2194], ["F", "6c", 0, 0, 0.3672]], "relaxed_in": "r²SCAN", "starting_structure": "a calculated one, made by putting other elements into a structure from the Materials Project or the Crystallography Open Database and relaxing it with the learned potential PET-OMat"}, "ground_state": {"method": "r²SCAN", "program": "dft", "energy_above_hull_meV_per_atom": 64, "magnetic_order": "none"}, "notes_on_the_results": {"notes": ["The valence band comes within 0.02 eV of its top at Γ too.", "Holes, whose edge lies at the zone-boundary point k = (0, 0, 1.5): 7.61 mₑ in the ab plane and 4200 along c, with a harmonic mean of 11.4. Their band comes within 0.02 eV of that edge at Γ, where the gap counts as direct. Their density-of-states mass, with all bands and valleys, is 15.1 mₑ. Two bands meet at the edge."]}, "run_times": {"this_property": ["r²SCAN single point with band energies, 3 runs (10 atoms, 100 k-points): from 9 s (bands at 49 k-points) to 12 s (bands at 110 k-points) on 4 vCPUs (AMD EPYC), summing to 30 s.", "r²SCAN single point with band energies, 2 runs (10 atoms, 100 k-points, bands at 320 k-points): 8 to 11 s each on 16 vCPUs (AMD EPYC).", "BoltzTraP2, band interpolation and Boltzmann transport (10 atoms, 3 bands, 216 irreducible k-points): 6 s on 4 vCPUs (AMD EPYC).", "Together these used 7.5 vCPU-minutes."]}}